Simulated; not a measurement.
{"material": "amorphous SiO₂/largely crystalline HfO₂ with an oxide layer of 75% Te and 25% Sr", "family": "dipole layers between amorphous silica and largely crystalline hafnia", "design": {"dopant": "Sr", "codopant": "Te", "share": 75}, "added_cations_1e14_per_cm2": {"Sr": 1.81, "Te": 5.44}, "method": "Learned potentials made this structure. NEP89 quenched the two films, and PET-MAD relaxed them, and then, with every mass set to 25 u, melted the middle of the stack at 5000 K, held it at 3200 K for 4.5 ps, cooled it to 1400 K in 9 ps and then to 100 K, and relaxed it. r²SCAN at 500 eV (PAW, Γ point, dipole correction) then relaxed it for up to 12 steps, towards 0.12 eV/Å. Atoms tagged 0 stayed where the potentials put them, and those tagged 2 moved as one body. The undoped stacks' and crystalline oxides' values were calculated beforehand in the DFT code, with the same PAW files. A threshold shift is the vacuum step of a blank, which is the same stack with a layer of HfO₂, less this stack's.", "check_against_measurements": "This method missed its check: for six elements, differences between mean shifts were 0.32 V off, where 0.25 was allowed and predicting no change gives 0.44. That supports a large change's direction, and not its size. The other quantities are unchecked. Measured with Sr alone, in other stacks: the most negative of five caps of unknown dose (Kirsch et al., Applied Physics Letters, 2008), whose shifts were 0.25 to 0.6 V in size (Sivasubramani et al., VLSI Symposium 2007). No measured shift was compared for Te.", "limits": "There is no silicon channel, gate metal or fixed charge, and the layer was put at the interface by hand. The potentials have no explicit long-range electrostatics. PET-MAD's energies favour large dipoles more than r²SCAN's do, so it probably exaggerates differences between layers. The slab's free faces can set its gap. The melt's height is fixed by an assumed volume for each oxide, which the added thickness mostly repeats.", "note": "This is one small glass. Its step scatters from glass to glass by 0.6 to 1.2 V, depending on the layer, so only the mean of many is a prediction. A state's shares are as the DFT code divides it among the atoms, and another division would give other shares.", "zero_of_the_shifts": "The blank only adds HfO₂ to HfO₂, which should shift nothing, yet its vacuum step lies 0.26 ± 0.05 V from that of the stack with no layer, for an unknown cause. So the zero of these shifts is unsure by about that much, and those from the blank were mostly more negative than the measured ones.", "threshold_shift_of_all_cells_V": {"mean": -0.873, "standard_error": 0.079, "cells": 127, "mean_from_the_stack_with_no_layer": -0.61}, "r2SCAN": {"vacuum_step_hafnia_less_silica_eV": -1.752, "slab_gap_eV": 3.39, "highest_filled_state_shares": {"Si": 0.06, "O": 0.94, "Hf": 0.0, "Te": 0.0, "Sr": 0.0}, "lowest_empty_state_shares": {"Si": 0.01, "O": 0.43, "Hf": 0.1, "Te": 0.45, "Sr": 0.01}, "threshold_shift_V": 0.224, "largest_force_left_eV_per_angstrom": 0.196, "dopants": {"Sr": {"effective_coordination_number": 4.54, "oxygen_bond_angstrom": 2.484, "share_of_its_oxygens_on_Si": 0.11, "share_of_its_oxygens_on_Hf": 0.78}, "Te": {"effective_coordination_number": 3.37, "oxygen_bond_angstrom": 1.936, "share_of_its_oxygens_on_Si": 0.4, "share_of_its_oxygens_on_Hf": 0.45}}, "Si_O_Si_bridges": 42, "oxygens_on_one_Si": 11, "O_O_bonds": 0}, "structure_from_the_learned_potentials": {"cell_angstrom": [10.5, 10.5, 30.0], "elements": "Si O O O O O O O O O Si O Si O O Si Si Si O O O O Si O O O O O Si O O Si O O O Si Si O O O O O O O O Si O Si O O Si Si Si O Si Si Si Si O O Si O O Si O O O Si O O Si O O O Hf Hf Hf O O Hf Hf O O O O Hf O O O Hf O O Hf O O O Hf O O Hf Hf Hf O Hf O O O O Hf O Hf O O O Hf Hf O O O O Hf O Hf O Hf O O O O Hf O O O O O O O Hf O O O O Hf Hf O Te O Te Te O Sr Te O Te O O O O O O O O O O Te Sr", "tags": "1011111110001011000010010010010011111100010010001011111110001100110001112112111111112222111212121212212112212222211121222121221212221121112112221111111111111111111111", "positions_angstrom": [[8.466, 3.619, 13.55], [1.604, 3.578, 8.754], [8.819, 1.609, 9.993], [0.688, 2.528, 11.07], [6.939, 3.79, 12.88], [8.539, 9.584, 9.832], [5.57, 10.248, 13.447], [5.763, 4.85, 10.637], [5.151, 10.418, 10.841], [5.848, 6.997, 9.117], [1.526, 3.075, 7.221], [8.261, 9.441, 5.49], [8.907, 1.245, 11.592], [1.726, 1.472, 7.156], [9.076, 8.146, 12.024], [0.495, 6.156, 8.989], [8.939, 3.014, 6.136], [4.393, 4.19, 7.163], [9.164, 0.213, 7.613], [5.529, 4.785, 6.105], [3.05, 1.181, 10.125], [5.599, 0.946, 6.319], [9.341, 0.075, 5.996], [3.61, 4.85, 18.57], [7.541, 5.536, 7.675], [2.897, 3.779, 6.558], [4.698, 5.414, 12.983], [0.413, 10.182, 5.734], [8.28, 0.438, 8.934], [9.588, 4.738, 13.313], [4.138, 5.215, 8.396], [7.196, 8.347, 6.122], [0.487, 5.204, 10.291], [6.538, 8.478, 11.672], [0.436, 8.508, 10.253], [9.678, 9.212, 10.958], [1.73, 8.541, 9.28], [4.526, 2.258, 12.376], [1.435, 9.415, 7.974], [3.192, 10.084, 6.086], [8.231, 4.339, 5.433], [10.061, 0.079, 11.733], [5.116, 2.912, 7.859], [6.744, 0.899, 8.649], [8.146, 6.84, 10.056], [7.1, 5.345, 6.115], [7.702, 2.66, 7.16], [7.386, 6.855, 8.618], [1.88, 6.975, 8.886], [7.171, 6.848, 5.435], [1.312, 3.806, 10.311], [4.836, 5.866, 9.724], [2.727, 7.931, 14.769], [9.024, 2.269, 12.821], [3.949, 10.336, 9.815], [7.729, 7.387, 11.535], [6.222, 10.019, 11.947], [1.708, 10.411, 6.717], [7.702, 8.119, 7.652], [9.097, 1.572, 5.345], [6.101, 5.015, 12.228], [3.338, 7.74, 13.213], [4.488, 10.1, 8.315], [6.295, 1.896, 7.457], [9.937, 6.322, 7.924], [2.984, 9.074, 10.116], [5.653, 8.899, 6.14], [4.717, 10.113, 6.706], [10.487, 3.394, 6.647], [2.799, 3.706, 11.073], [3.431, 6.323, 12.412], [3.767, 6.473, 10.811], [4.827, 5.822, 24.655], [1.201, 5.797, 20.995], [5.176, 6.032, 19.448], [6.265, 9.325, 23.128], [0.151, 9.319, 19.446], [1.19, 3.775, 18.796], [4.855, 6.836, 17.496], [8.046, 0.552, 20.562], [2.425, 7.393, 20.549], [1.407, 7.862, 18.92], [6.498, 2.286, 20.892], [6.221, 4.183, 19.012], [2.385, 5.824, 24.604], [1.015, 2.324, 23.123], [10.077, 9.324, 24.655], [5.151, 0.575, 22.837], [3.878, 2.383, 17.512], [10.41, 2.258, 18.767], [2.507, 6.37, 15.254], [10.4, 7.574, 22.841], [5.344, 2.064, 19.014], [5.152, 7.573, 22.842], [4.211, 7.996, 19.866], [10.401, 4.075, 22.839], [8.003, 7.586, 20.58], [2.385, 2.325, 24.597], [3.724, 5.713, 20.792], [8.931, 4.073, 24.232], [6.268, 2.324, 23.134], [7.737, 3.964, 20.429], [10.077, 5.824, 24.655], [5.59, 9.252, 19.134], [4.194, 0.258, 19.337], [5.151, 4.073, 22.841], [2.426, 0.572, 22.641], [6.581, 5.804, 21.038], [1.016, 5.825, 23.129], [2.385, 9.328, 24.602], [3.679, 4.072, 24.229], [7.636, 2.327, 24.611], [7.679, 4.07, 22.648], [9.292, 0.299, 18.917], [2.374, 4.134, 20.385], [7.237, 3.998, 16.844], [7.678, 0.579, 22.648], [1.274, 2.331, 20.996], [7.678, 7.574, 22.647], [4.826, 9.323, 24.652], [3.679, 0.572, 24.227], [1.349, 0.546, 18.961], [6.265, 5.823, 23.131], [1.684, 3.585, 14.393], [3.68, 7.572, 24.23], [7.636, 9.327, 24.602], [6.597, 9.314, 20.966], [2.429, 4.076, 22.643], [1.531, 9.37, 21.011], [8.93, 7.573, 24.231], [10.079, 2.323, 24.652], [10.4, 0.573, 22.837], [9.275, 7.833, 18.79], [10.314, 1.701, 16.925], [4.826, 2.321, 24.656], [3.75, 2.564, 20.32], [6.204, 9.262, 17.07], [2.599, 0.841, 20.524], [7.636, 5.825, 24.604], [6.719, 0.476, 19.045], [9.032, 2.36, 20.48], [2.428, 7.574, 22.646], [1.016, 9.324, 23.127], [8.931, 0.574, 24.232], [1.59, 8.987, 15.072], [2.533, 1.96, 11.849], [8.928, 5.724, 20.096], [0.942, 5.25, 14.24], [3.546, 4.112, 16.806], [8.113, 3.414, 15.145], [8.173, 0.529, 16.783], [5.195, 1.589, 14.018], [7.473, 0.514, 11.927], [5.654, 7.724, 16.089], [5.34, 4.472, 16.229], [3.599, 1.244, 14.803], [1.924, 5.671, 12.597], [7.187, 6.208, 12.46], [6.604, 2.217, 17.318], [9.202, 9.268, 20.926], [6.671, 7.494, 19.143], [4.045, 8.583, 15.601], [8.069, 5.951, 17.141], [8.835, 3.835, 18.385], [9.604, 5.91, 18.26], [1.938, 0.528, 16.301]]}, "structure_after_r2SCAN": {"cell_angstrom": [10.5, 10.5, 30.0], "elements": "Si O O O O O O O O O Si O Si O O Si Si Si O O O O Si O O O O O Si O O Si O O O Si Si O O O O O O O O Si O Si O O Si Si Si O Si Si Si Si O O Si O O Si O O O Si O O Si O O O Hf Hf Hf O O Hf Hf O O O O Hf O O O Hf O O Hf O O O Hf O O Hf Hf Hf O Hf O O O O Hf O Hf O O O Hf Hf O O O O Hf O Hf O Hf O O O O Hf O O O O O O O Hf O O O O Hf Hf O Te O Te Te O Sr Te O Te O O O O O O O O O O Te Sr", "tags": "1011111110001011000010010010010011111100010010001011111110001100110001112112111111112222111212121212212112212222211121222121221212221121112112221111111111111111111111", "positions_angstrom": [[8.758, 3.532, 13.381], [1.604, 3.578, 8.754], [8.846, 1.574, 9.99], [0.835, 2.506, 11.084], [7.212, 3.693, 12.745], [8.535, 9.56, 9.818], [5.528, 10.235, 13.397], [5.895, 4.795, 10.55], [5.253, 10.295, 10.774], [5.848, 6.997, 9.117], [1.526, 3.075, 7.221], [8.261, 9.441, 5.49], [8.981, 1.117, 11.549], [1.726, 1.472, 7.156], [9.139, 8.082, 12.004], [0.595, 6.143, 9.016], [8.939, 3.014, 6.136], [4.393, 4.19, 7.163], [9.164, 0.213, 7.613], [5.529, 4.785, 6.105], [3.167, 1.2, 10.16], [5.599, 0.946, 6.319], [9.341, 0.075, 5.996], [4.453, 4.09, 18.49], [7.541, 5.536, 7.675], [2.897, 3.779, 6.558], [4.871, 5.166, 12.933], [0.413, 10.182, 5.734], [8.28, 0.438, 8.934], [9.879, 4.648, 13.088], [4.138, 5.215, 8.396], [7.196, 8.347, 6.122], [0.646, 5.222, 10.341], [6.595, 8.388, 11.78], [0.438, 8.369, 10.162], [9.71, 9.11, 10.88], [1.779, 8.516, 9.248], [4.722, 2.273, 12.343], [1.435, 9.415, 7.974], [3.192, 10.084, 6.086], [8.231, 4.339, 5.433], [10.14, -0.036, 11.647], [5.116, 2.912, 7.859], [6.744, 0.899, 8.649], [8.158, 6.825, 10.043], [7.1, 5.345, 6.115], [7.702, 2.66, 7.16], [7.386, 6.855, 8.618], [1.982, 6.962, 8.833], [7.171, 6.848, 5.435], [1.429, 3.796, 10.324], [4.897, 5.817, 9.708], [3.07, 7.426, 14.91], [9.248, 2.144, 12.723], [3.978, 10.337, 9.824], [7.787, 7.323, 11.543], [6.255, 9.938, 11.945], [1.708, 10.411, 6.717], [7.702, 8.119, 7.652], [9.097, 1.572, 5.345], [6.272, 4.874, 12.136], [3.686, 7.481, 13.361], [4.488, 10.1, 8.315], [6.295, 1.896, 7.457], [10.004, 6.244, 7.975], [2.977, 9.091, 10.135], [5.653, 8.899, 6.14], [4.717, 10.113, 6.706], [10.487, 3.394, 6.647], [2.927, 3.706, 11.048], [3.626, 6.146, 12.436], [3.889, 6.409, 10.85], [5.742, 5.068, 24.506], [2.097, 5.026, 20.842], [6.018, 5.296, 19.309], [7.18, 8.571, 22.979], [1.023, 8.574, 19.282], [2.12, 2.97, 18.616], [5.737, 5.996, 17.273], [8.922, -0.198, 20.407], [3.286, 6.642, 20.4], [2.238, 7.077, 18.79], [7.391, 1.532, 20.732], [7.054, 3.452, 18.881], [3.3, 5.07, 24.455], [1.93, 1.57, 22.974], [10.992, 8.569, 24.506], [6.066, -0.18, 22.688], [4.65, 1.587, 17.538], [11.233, 1.544, 18.639], [2.802, 5.844, 15.202], [11.314, 6.82, 22.691], [6.218, 1.299, 18.909], [6.067, 6.818, 22.692], [5.035, 7.227, 19.616], [11.316, 3.32, 22.69], [8.866, 6.849, 20.416], [3.3, 1.57, 24.447], [4.627, 4.991, 20.698], [9.846, 3.318, 24.083], [7.183, 1.569, 22.984], [8.623, 3.232, 20.277], [10.992, 5.069, 24.506], [6.44, 8.51, 19.003], [5.083, -0.488, 19.288], [6.066, 3.318, 22.692], [3.342, -0.183, 22.492], [7.464, 5.065, 20.876], [1.931, 5.07, 22.98], [3.3, 8.573, 24.452], [4.594, 3.317, 24.08], [8.551, 1.572, 24.462], [8.594, 3.315, 22.499], [10.163, -0.43, 18.764], [3.286, 3.383, 20.247], [7.861, 3.393, 16.792], [8.594, -0.175, 22.499], [2.153, 1.597, 20.853], [8.593, 6.819, 22.498], [5.741, 8.568, 24.503], [4.594, -0.182, 24.078], [2.21, -0.187, 18.809], [7.18, 5.068, 22.982], [1.98, 3.221, 13.825], [4.595, 6.818, 24.081], [8.55, 8.573, 24.452], [7.474, 8.57, 20.826], [3.344, 3.321, 22.493], [2.41, 8.621, 20.852], [9.845, 6.819, 24.082], [10.994, 1.568, 24.503], [11.314, -0.181, 22.688], [10.119, 7.091, 18.651], [11.102, 1.05, 16.786], [5.741, 1.567, 24.506], [4.647, 1.812, 20.249], [6.821, 8.56, 16.891], [3.458, 0.104, 20.383], [8.551, 5.07, 24.454], [7.6, -0.292, 18.87], [9.903, 1.61, 20.361], [3.343, 6.819, 22.497], [1.931, 8.57, 22.978], [9.846, -0.181, 24.082], [1.959, 8.488, 15.268], [2.647, 1.997, 11.917], [9.829, 4.994, 19.987], [1.203, 4.859, 14.137], [4.184, 3.248, 16.777], [8.559, 3.253, 14.966], [9.0, -0.226, 16.648], [5.574, 1.629, 13.878], [7.538, 0.426, 11.982], [6.109, 7.127, 15.888], [5.93, 3.62, 16.109], [4.072, 1.564, 14.946], [2.055, 5.656, 12.615], [7.298, 6.106, 12.447], [7.47, 1.517, 17.179], [10.087, 8.528, 20.773], [7.515, 6.772, 18.986], [4.402, 7.941, 15.838], [8.885, 5.229, 17.086], [9.672, 3.122, 18.304], [10.445, 5.17, 18.129], [2.75, -0.026, 16.25]]}, "run_times": ["melt and quench of 2 cells with the learned potential PET-MAD, 64 runs (166 atoms): 2,461 to 4,590 s each on 4 vCPUs (AMD EPYC, Intel Xeon).", "r²SCAN relaxation, 128 runs (166 atoms): 135 to 1,340 s each on 16 vCPUs (AMD EPYC, Intel Xeon).", "HSE06 single point, 3 runs (166 atoms): 553 to 999 s each on 16 vCPUs (AMD EPYC, Intel Xeon)."]}